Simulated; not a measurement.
{"formula": "Sc2CoZn", "space_group": "P4/mmm", "property": "plasma frequency and Fermi velocity", "method": {"name": "r²SCAN", "program": "The DFT code and BoltzTraP2 26.3.1", "known_error": "In our tests on 28 metals, its plasma frequencies missed the measured ones by 13% in the median and were mostly too high, most of all in the magnets Fe and FeSn, at 1.7 and 2.6 times the measured."}, "notes": ["BoltzTraP2 interpolated the bands from 363 irreducible k-points. The sums over the Fermi surface are at 300 K, without spin–orbit coupling. The plasma frequency is Drude's, unscreened. All electrons are taken to have one mean free path λ, which isn't calculated. Correlations that make electrons heavier are left out.", "These are the figures of the magnetic order that is given, and can change much with that order.", "The remaining notes are on the crystal's structure and ground state.", "r²SCAN can give a metal moments that are too large, or that the real one lacks, and can choose the wrong order."], "values": {"plasma_frequency_eV": 4.07, "rms_fermi_velocity_1e5_m_per_s": 4.6, "resistivity_times_mean_free_path_1e-16_ohm_m2": 14.4, "lowest_plasma_frequency_eV": 2.72, "highest_plasma_frequency_eV": 4.6, "resistivity_times_mean_free_path_along_best_axis_1e-16_ohm_m2": 11.6, "resistivity_times_mean_free_path_along_worst_axis_1e-16_ohm_m2": 27.7}, "structure": {"cell": {"a": 3.206, "c": 6.665}, "sites": [["Sc", "2g", 0, 0, 0.2292], ["Co", "1c", 0.5, 0.5, 0], ["Zn", "1d", 0.5, 0.5, 0.5]], "relaxed_in": "r²SCAN", "starting_structure": "a calculated one, made by putting other elements into a structure from the Materials Project or the Crystallography Open Database and relaxing it with the learned potential PET-OMat"}, "ground_state": {"method": "r²SCAN", "program": "dft", "energy_above_hull_meV_per_atom": 0, "magnetic_order": "antiferromagnetic"}, "notes_on_the_results": {"notes": ["The plasma frequency is 4.60 eV in the ab plane and 2.72 along c, with a root mean square of 4.07. On their own k-mesh, these sums have 0.51 states per eV and atom at the Fermi level.", "The resistivity times λ is 11.6 × 10⁻¹⁶ Ω m² in the ab plane and 27.7 along c, with a harmonic mean of 14.4."]}, "run_times": {"this_property": ["r²SCAN single point with band energies, 5 runs (8 atoms, 1,536 k-points, spin-polarised): from 14 s (bands at 70 k-points) to 33 s (bands at 363 k-points) on 16 vCPUs (AMD EPYC), summing to 2.1 min.", "BoltzTraP2, band interpolation and Boltzmann transport, 3 runs (8 atoms, 10 bands): from 5 s (70 irreducible k-points) to 7 s (162 irreducible k-points) on 4 vCPUs, summing to 17 s.", "Together these used 35 vCPU-minutes."]}}